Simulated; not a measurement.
{"subject": "A step of wet etching: the Ge–H bond of Ge(SiH₃)F₂–H, attacked in water by H₂O₂, as an oxidant, with 3 further water molecules", "context": "The cluster is a free molecule that stands for one site of SiGe, with no lattice to hold it. The etchant is met in peroxide baths. Clusters and etchants are crossed systematically, so this needn't be a workable etch, and one step's rate isn't a film's etch rate.", "cluster_smiles": "[F][Ge:1]([F])([SiH3])[H:2]", "etchant_smiles": "[OH:3][OH:4]", "numbered_atoms": "1 is the centre, 2 leaves it, and 3 or an atom like it attacks, and parts from 4. Protons on N, O, S and halogens are free to move, so the names are of the starting forms.", "total_charge": 0, "method": {"search": "A learned potential (OrbMol-v2), with a correction for the solvent that we fitted to DFT, searched at random for the complexes, intermediates and saddles, with protons passing directly or by way of the other molecules. It kept only paths on which the named etchant breaks the named bond, though a water may bind the centre too, and which leave the cluster's other bonds whole. So an attack by another of the molecules, on another bond or on a capping group may be faster. Most of that search ran on a quicker network that we taught to copy the potential, which then refined the lowest. All structures are closed shells, so no path by way of radicals, or of the solid's own electrons and holes, was searched.", "structures_and_vibrations": "B3LYP-D4 in PySCF, in a C-PCM continuum of water with SMD's radii (but at least 2 Å for metals), then converged the lowest candidates, followed each saddle downhill to both its ends by relaxations in short steps, and gave the vibrations, by differences of its forces. Its basis is def2-SVP on H to F, and def2-TZVP on heavier atoms without the main groups' f functions, with diffuse functions on N, chalcogens and halogens. Every structure, vibration and energy here is from DFT or beyond. ", "energies": "Final energies are single points by PySCF, in the def2-TZVPD basis with density fitting, in SMD's continuum of water at 25 °C, with SMD18's radii for Br and I and at least 2 Å for each metal. Elements past Kr have def2's scalar-relativistic core potentials, and there is no other relativity, no spin–orbit coupling and no counterpoise correction. The second continuum is C-PCM, with 1.2 times the van der Waals radii (1.32 Å for H, and at least 2.4 Å for metals) and no surface tensions. The values in a vacuum are on the same structures. There most ions with two or more negative charges don't bind their last electrons, which only the basis holds in. CCSD(T) is a composite estimate of its basis limit in a vacuum, with ωB97M-V's solvation energy added: Hartree–Fock in quadruple zeta, MP2's correlation extrapolated from triple and quadruple zeta (both by PySCF), and Psi4's DLPNO-CCSD(T) less its local MP2 in triple zeta, with its normal cut-offs, but for a tight one on pairs and looser ones on triples. The bases are jun-cc-pV(n+d)Z for H, B to F and Al to Cl, cc-pwCVnZ for the d block, and aug-cc-pwCVnZ less its highest diffuse shell for the heavier p block, with core potentials from Cu on. The d block's outer cores and the heavier p block's d shells are correlated, and other cores are frozen. On 14 small reactions of ours, the local approximation was 0.014 eV (0.6% of their mean size) from canonical CCSD(T) on average, and at most 0.04 eV (3%), and bound every complex a little too weakly.", "charges_and_bond_orders": "Charges, Wiberg's bond orders (both in intrinsic atomic orbitals) and frontier levels are ωB97M-V's in SMD. Atoms are numbered by their lines in that point's own structure, and angles are in degrees.", "free_energies": "A free energy adds to each method's energy the zero-point and thermal terms of a rigid rotor and harmonic oscillator, with Grimme's free-rotor entropy for soft modes, at 1 mol/L. Each state is the lowest arrangement that was found for it, with no symmetry number or entropy of conformers, so values are for one bond. Changes of conformer and of hydrogen bonds, the moves of protons away from an intermediate's centre or within the reactants' and products' complexes, and a metal's uptake of water are all taken to be fast.", "barriers_and_rates": "The barrier is the largest rise in free energy along the path, from the separate reactants, their complex, or any intermediate that is reached before that rise's top. B3LYP-D4, with estimated thermal terms, judges which minima off the path are so reached. But where such a minimum seemed deep enough to raise the barrier, and its way in lay within about 30 kJ/mol of that top, ωB97M-V at 25 °C settles it for all methods. Every method's barrier is along the path that is lowest by ωB97M-V, which needn't be its own lowest. Rates are Eyring's, with no tunnelling or recrossing. The continuum is that of pure water at 25 °C at every temperature, which is a rough stand-in for a hot or concentrated bath, and its own entropy is counted in the energy. Bringing molecules together costs a gas's entropy here, so a barrier from the separate reactants probably grows too fast with temperature, by roughly 15 kJ/mol in 100 K, and these rates give no reliable activation energy."}, "known_errors": "These calculations missed their check against measurements, in every method. On 31 measured rates of molecules in water, ωB97M-V's barriers are 13 kJ/mol (17%) off on average, which is over a hundredfold in rate. It orders 49 of 53 clearly different pairs of molecules' rates rightly, but its differences are about as far off as the measured ones are large. Against 19 etch rates of Si, Ge and their compounds, each taken as one site's barrier, it's 27 kJ/mol (30%) off, and orders only 16 of 21 clear pairs rightly, so it doesn't predict selectivities. Its 22 activation energies are 30 kJ/mol (51%) too low on average. No molecule tested an oxidation, fluoride's attack on Si, or any bond of Si or Ge but Si–O, and nothing tested HfO₂, ZrO₂, a low-k film or any III–V compound but AlN. For bonds of Ge, ωB97M-V rightly makes SiGe slower than Si in TMAH, but with a barrier 40 kJ/mol (46%) too high. That of Ge in H₂O₂ is 57 (83%) too high, which wrongly makes it slower than Si there, though it really etches far faster. In our oxidations by peroxides, ωB97M-V is on average 14 kJ/mol (about 12% of the barrier) above CCSD(T) at 100 highest saddles whose O–O is over 1.7 Å, by up to 49, but on average level with it at 292 shorter ones. So a barrier with a long O–O is probably too high, and its choice between two mechanisms with unlike O–O lengths is unreliable. The products' complex is the lowest oxidised form that was found, which may lie further steps beyond the last saddle. In our own tests, three new searches in place of the one, with an earlier and less thorough way of following them up, moved 102 barriers by 4 kJ/mol (6%) on average, 13 of them by over 10, and by at most 26. Converging and vibrating the structures again in a triple-zeta basis on every atom moved 21 smaller cases' barriers by 1.2 kJ/mol (1.4%) on average, and by at most 4. The forces leave out the grid's response. Adding it, on a finer grid, moved 34 structures' free energies by 0.3 kJ/mol on average (0.4% of a typical barrier), and by at most 3.", "separate_reactants": {"about": "The zero of every level is the cluster alone at 1 mol/L, and the etchant together with its waters at 1 mol/L, each in the continuum.", "cluster": {"centre": "Ge2", "centre's_charge": 1.15, "centre's_neighbours": [{"atoms": "Ge2–H5", "group": "H, which leaves", "length_ang": 1.532, "bond_order": 0.91, "charge": -0.08}, {"atoms": "Ge2–F1", "group": "F", "length_ang": 1.792, "bond_order": 0.61, "charge": -0.59, "hydrogen_bonds_accepted": 0, "angle_from_the_leaving_atom": 105}, {"atoms": "Ge2–F3", "group": "F", "length_ang": 1.792, "bond_order": 0.61, "charge": -0.59, "hydrogen_bonds_accepted": 0, "angle_from_the_leaving_atom": 105}, {"atoms": "Ge2–Si4", "group": "SiH₃", "length_ang": 2.399, "bond_order": 0.94, "charge": 0.45, "angle_from_the_leaving_atom": 128}], "highest_filled_eV": -10.631, "lowest_empty_eV": 1.048}, "etchant_with_its_waters": {"molecules": "H₂O₂ + 3 H₂O", "highest_filled_eV": -10.452}}, "mechanism": "oxidation in several steps", "lowest_path_found": [{"point": "the reactants' complex", "molecules": "GeSiH₄F₂ + H₂O₂ + 3 H₂O", "free_energy_at_25_C_kJ_per_mol": {"ωB97M-V": 20.1, "PBE0-D3(BJ)": 22.8, "r²SCAN-D4": 17.3, "LC-ωPBE-D3(BJ)": 25.3, "ωB97M-V in C-PCM": 16.8}, "energy_without_thermal_terms_by_ωB97M-V_kJ_per_mol": -35.8, "centre": "Ge2", "centre's_charge": 1.1, "centre's_neighbours": [{"atoms": "Ge2–H5", "group": "H, which leaves", "length_ang": 1.527, "bond_order": 0.91, "charge": -0.08}, {"atoms": "Ge2–F1", "group": "F", "length_ang": 1.817, "bond_order": 0.57, "charge": -0.62, "hydrogen_bonds_accepted": 0, "angle_from_the_leaving_atom": 101}, {"atoms": "Ge2–F3", "group": "F", "length_ang": 1.809, "bond_order": 0.58, "charge": -0.57, "hydrogen_bonds_accepted": 1, "angle_from_the_leaving_atom": 107}, {"atoms": "Ge2–Si4", "group": "SiH₃", "length_ang": 2.391, "bond_order": 0.94, "charge": 0.46, "angle_from_the_leaving_atom": 131}]}, {"point": "saddle 1", "what": "Between the two ends of its descents, Ge2–O6 forms and H14 moves from O6 to O9.", "unstable_mode_per_cm": "236i", "that_mode_mostly_changes": ["O6–H14", "O9–H14"], "free_energy_at_25_C_kJ_per_mol": {"ωB97M-V": 42.9, "PBE0-D3(BJ)": 38.0, "r²SCAN-D4": 27.8, "LC-ωPBE-D3(BJ)": 41.9, "ωB97M-V in C-PCM": 47.9}, "energy_without_thermal_terms_by_ωB97M-V_kJ_per_mol": -5.9, "note": "By ωB97M-V, with the thermal terms, it lies under a neighbouring minimum, and so is no barrier from that side.", "centre": "Ge2", "centre's_charge": 1.09, "centre's_neighbours": [{"atoms": "Ge2–H5", "group": "H, which leaves", "length_ang": 1.531, "bond_order": 0.91, "charge": -0.1}, {"atoms": "Ge2–F1", "group": "F", "length_ang": 1.825, "bond_order": 0.55, "charge": -0.58, "hydrogen_bonds_accepted": 1, "angle_from_the_leaving_atom": 113}, {"atoms": "Ge2–F3", "group": "F", "length_ang": 1.883, "bond_order": 0.48, "charge": -0.66, "hydrogen_bonds_accepted": 0, "angle_from_the_leaving_atom": 95}, {"atoms": "Ge2–Si4", "group": "SiH₃", "length_ang": 2.393, "bond_order": 0.94, "charge": 0.41, "angle_from_the_leaving_atom": 132}, {"atoms": "Ge2–O6", "group": "O(O)", "length_ang": 2.119, "bond_order": 0.35, "charge": -0.46, "hydrogen_bonds_accepted": 1, "angle_from_the_leaving_atom": 88}], "other_changing_bonds": [{"atoms": "O6–H14", "length_ang": 1.288, "bond_order": 0.35}, {"atoms": "O9–H14", "length_ang": 1.141, "bond_order": 0.49}]}, {"point": "intermediate 1", "what": "an adduct", "molecules": "GeSiH₅O₂F₂⁻ + H₃O⁺ + 2 H₂O", "free_energy_at_25_C_kJ_per_mol": {"ωB97M-V": 45.7, "PBE0-D3(BJ)": 40.5, "r²SCAN-D4": 28.9, "LC-ωPBE-D3(BJ)": 45.7, "ωB97M-V in C-PCM": 51.3}, "energy_without_thermal_terms_by_ωB97M-V_kJ_per_mol": -11.8, "centre": "Ge2", "centre's_charge": 1.06, "centre's_neighbours": [{"atoms": "Ge2–H5", "group": "H, which leaves", "length_ang": 1.531, "bond_order": 0.91, "charge": -0.1}, {"atoms": "Ge2–F1", "group": "F", "length_ang": 1.935, "bond_order": 0.41, "charge": -0.64, "hydrogen_bonds_accepted": 1, "angle_from_the_leaving_atom": 92}, {"atoms": "Ge2–F3", "group": "F", "length_ang": 1.959, "bond_order": 0.4, "charge": -0.65, "hydrogen_bonds_accepted": 1, "angle_from_the_leaving_atom": 92}, {"atoms": "Ge2–Si4", "group": "SiH₃", "length_ang": 2.39, "bond_order": 0.94, "charge": 0.42, "angle_from_the_leaving_atom": 131}, {"atoms": "Ge2–O6", "group": "O(O)", "length_ang": 1.908, "bond_order": 0.6, "charge": -0.47, "hydrogen_bonds_accepted": 1, "angle_from_the_leaving_atom": 112}]}, {"point": "saddle 2", "what": "Between the two ends of its descents, H5–O6 forms, Ge2–H5 breaks and O6–O7 breaks.", "unstable_mode_per_cm": "753i", "that_mode_mostly_changes": ["H5–O6"], "free_energy_at_25_C_kJ_per_mol": {"ωB97M-V": 131.4, "PBE0-D3(BJ)": 117.4, "r²SCAN-D4": 82.1, "LC-ωPBE-D3(BJ)": 154.0, "ωB97M-V in C-PCM": 131.9}, "energy_without_thermal_terms_by_ωB97M-V_kJ_per_mol": 77.9, "centre": "Ge2", "centre's_charge": 1.17, "centre's_neighbours": [{"atoms": "Ge2–H5", "group": "H, which leaves", "length_ang": 1.625, "bond_order": 0.63, "charge": -0.03}, {"atoms": "Ge2–F1", "group": "F", "length_ang": 1.842, "bond_order": 0.52, "charge": -0.63, "hydrogen_bonds_accepted": 0, "angle_from_the_leaving_atom": 93}, {"atoms": "Ge2–F3", "group": "F", "length_ang": 1.84, "bond_order": 0.53, "charge": -0.57, "hydrogen_bonds_accepted": 2, "angle_from_the_leaving_atom": 124}, {"atoms": "Ge2–Si4", "group": "SiH₃", "length_ang": 2.399, "bond_order": 0.92, "charge": 0.43, "angle_from_the_leaving_atom": 124}, {"atoms": "Ge2–O6", "group": "O(O)", "length_ang": 1.924, "bond_order": 0.58, "charge": -0.52, "hydrogen_bonds_accepted": 0, "angle_from_the_leaving_atom": 55}], "other_changing_bonds": [{"atoms": "H5–O6", "length_ang": 1.669, "bond_order": 0.23}, {"atoms": "O6–O7", "length_ang": 1.71, "bond_order": 0.65}]}, {"point": "the products' complex", "molecules": "GeSiH₄OF₂ + 4 H₂O", "free_energy_at_25_C_kJ_per_mol": {"ωB97M-V": -365.5, "PBE0-D3(BJ)": -358.9, "r²SCAN-D4": -367.3, "LC-ωPBE-D3(BJ)": -361.6, "ωB97M-V in C-PCM": -371.0}, "energy_without_thermal_terms_by_ωB97M-V_kJ_per_mol": -426.9, "centre": "Ge2", "centre's_charge": 1.4, "centre's_neighbours": [{"atoms": "Ge2–H5", "group": "H(O), which leaves", "length_ang": 2.37, "bond_order": 0, "charge": 0.39}, {"atoms": "Ge2–F1", "group": "F", "length_ang": 1.784, "bond_order": 0.61, "charge": -0.59, "hydrogen_bonds_accepted": 0}, {"atoms": "Ge2–F3", "group": "F", "length_ang": 1.8, "bond_order": 0.58, "charge": -0.61, "hydrogen_bonds_accepted": 0}, {"atoms": "Ge2–Si4", "group": "SiH₃", "length_ang": 2.389, "bond_order": 0.91, "charge": 0.47}, {"atoms": "Ge2–O7", "group": "OH", "length_ang": 1.779, "bond_order": 0.8, "charge": -0.84, "hydrogen_bonds_accepted": 1}]}], "barrier": {"at_25_C_kJ_per_mol": {"ωB97M-V": 131.4, "PBE0-D3(BJ)": 117.4, "r²SCAN-D4": 82.1, "LC-ωPBE-D3(BJ)": 154.0, "ωB97M-V in C-PCM": 131.9}, "range_over_the_methods_kJ_per_mol": 71.9, "that_range_as_percent_of_ωB97M-V's_barrier": 55, "by_ωB97M-V_it_runs": "from the separate reactants to saddle 2", "its_parts_by_ωB97M-V_kJ_per_mol": {"energy_in_a_vacuum": 27.6, "the_continuum": 50.3, "zero_point_energy": -0.1, "thermal_enthalpy": -0.5, "minus_T_times_entropy": 54.1}, "the_same_rise_by_the_structures'_B3LYP-D4_kJ_per_mol": 115.6}, "rates": [{"celsius": 25, "barrier_by_ωB97M-V_kJ_per_mol": 131.4, "log10_of_the_rate_per_second_with_1_mol_per_L_of_etchant": {"ωB97M-V": -10.2, "PBE0-D3(BJ)": -7.8, "r²SCAN-D4": -1.6, "LC-ωPBE-D3(BJ)": -14.2, "ωB97M-V in C-PCM": -10.3}, "log10_of_the_dilute_rate_constant_from_the_separate_reactants_by_ωB97M-V_L_per_mol_s": -10.2}, {"celsius": 80, "barrier_by_ωB97M-V_kJ_per_mol": 141.7, "log10_of_the_rate_per_second_with_1_mol_per_L_of_etchant": {"ωB97M-V": -8.1, "PBE0-D3(BJ)": -6.0, "r²SCAN-D4": -0.8, "LC-ωPBE-D3(BJ)": -11.4, "ωB97M-V in C-PCM": -8.2}}], "other_minima": [{"point": "intermediate 2", "what": "an adduct", "molecules": "GeSiH₆O₂F₂ + 3 H₂O", "free_energy_at_25_C_kJ_per_mol": {"ωB97M-V": 22.5, "PBE0-D3(BJ)": 24.4, "r²SCAN-D4": 18.7, "LC-ωPBE-D3(BJ)": 27.5, "ωB97M-V in C-PCM": 18.0}, "energy_without_thermal_terms_by_ωB97M-V_kJ_per_mol": -34.0, "centre": "Ge2", "centre's_charge": 1.1, "centre's_neighbours": [{"atoms": "Ge2–H5", "group": "H, which leaves", "length_ang": 1.528, "bond_order": 0.91, "charge": -0.08}, {"atoms": "Ge2–F1", "group": "F", "length_ang": 1.81, "bond_order": 0.58, "charge": -0.57, "hydrogen_bonds_accepted": 1, "angle_from_the_leaving_atom": 107}, {"atoms": "Ge2–F3", "group": "F", "length_ang": 1.824, "bond_order": 0.56, "charge": -0.62, "hydrogen_bonds_accepted": 0, "angle_from_the_leaving_atom": 100}, {"atoms": "Ge2–Si4", "group": "SiH₃", "length_ang": 2.397, "bond_order": 0.94, "charge": 0.45, "angle_from_the_leaving_atom": 133}, {"atoms": "Ge2–O7", "group": "OH(O)", "length_ang": 2.494, "bond_order": 0.17, "charge": -0.41, "hydrogen_bonds_accepted": 0, "angle_from_the_leaving_atom": 76}]}], "net_reaction": {"about": "That bond's reaction with the neutral reagent, between separate molecules in the continuum with no explicit water, each at 1 mol/L but for water, which is pure. The path's own products may differ from these, as by taking up water. Against eight measured equilibria, ωB97M-V's net reactions are 28 kJ/mol (109%) too favourable for the four in which HF replaces a borate's OH, and 6 (47%) off on average for the rest.", "smiles": "OO + [F][GeH]([F])[SiH3] >> O + [OH][Ge]([F])([F])[SiH3]", "free_energy_at_25_C_kJ_per_mol": {"ωB97M-V": -381.8, "PBE0-D3(BJ)": -377.0, "r²SCAN-D4": -381.1, "LC-ωPBE-D3(BJ)": -381.9, "CCSD(T)": -393.4, "ωB97M-V in C-PCM": -379.2}, "energy_without_thermal_terms_by_ωB97M-V_kJ_per_mol": -397.8}, "other_saddles_or_held_points": {"about": "These are the structures' own B3LYP-D4 energies, with no thermal terms, above the reactants' complex. None is on the paths above.", "list": [{"between": ["the reactants' complex", "intermediate 2"], "is_a_saddle": false, "energy_kJ_per_mol": 9.8, "changing_bonds_ang": ["Ge–O 3.46"]}, {"between": ["the reactants' complex", "the products' complex"], "is_a_saddle": true, "energy_kJ_per_mol": 111.5, "changing_bonds_ang": ["Ge–H 1.62", "Ge–O 1.95", "H–O 1.68", "O–O 1.71", "O–H 1.05", "O–H 1.47"]}, {"between": ["the products' complex", "intermediate 2"], "is_a_saddle": true, "energy_kJ_per_mol": 114.4, "changing_bonds_ang": ["Ge–H 1.62", "H–O 1.69", "O–O 1.70", "O–H 1.03", "O–H 1.52"]}]}, "starts_in_the_search": 7715, "series": ["Ge–H, with F or SiH₃ on the centre, in which what changes is the number of SiH₃ groups on the centre", "Ge(SiH₃)–H, with H or F on the centre, in which what changes is the number of F groups on the centre", "Ge(SiH₃)F₂–H with each etchant"], "structures_ang": {"the separate cluster": ["F -2.261 0.226 0.529", "Ge -0.647 0.895 0.132", "F -0.197 1.539 1.743", "Si 0.812 -0.946 -0.356", "H -0.934 2.135 -0.721", "H 2.183 -0.404 -0.483", "H 0.347 -1.556 -1.623", "H 0.698 -1.888 0.780"], "the reactants' complex": ["F -2.451 1.898 -1.725", "Ge -1.144 0.708 -1.304", "F -0.370 1.771 -0.062", "Si 0.240 0.547 -3.247", "H -1.939 -0.353 -0.546", "O 0.323 -2.199 -0.261", "O 0.763 -0.880 -0.623", "O -1.178 -1.698 1.910", "O 2.266 -0.276 1.480", "O -0.074 0.766 2.477", "H -0.327 1.417 -4.304", "H 0.243 -0.868 -3.681", "H 1.595 1.002 -2.865", "H -0.285 -2.030 0.517", "H 1.389 -0.622 0.122", "H -0.865 -0.805 2.189", "H -2.112 -1.575 1.679", "H 1.554 0.162 2.002", "H 2.932 0.412 1.327", "H -0.285 1.327 3.238", "H -0.274 1.296 1.679"], "saddle 1": ["F -0.870 1.221 -2.117", "Ge 0.880 0.734 -1.937", "F 0.825 0.096 -3.707", "Si 1.209 -1.442 -0.998", "H 1.846 1.880 -2.247", "O 0.558 1.639 -0.048", "O 1.807 1.718 0.665", "O -0.181 -1.161 2.933", "O -1.175 0.744 1.397", "O -2.643 -0.210 -0.567", "H 1.571 -1.336 0.438", "H -0.068 -2.181 -1.143", "H 2.287 -2.138 -1.741", "H -0.339 1.170 0.748", "H 1.874 0.862 1.130", "H 0.082 -0.816 3.802", "H 0.636 -1.524 2.554", "H -1.816 0.326 0.742", "H -0.797 0.010 1.972", "H -2.139 0.273 -1.254", "H -3.548 0.134 -0.621"], "intermediate 1": ["F -1.532 -1.237 1.371", "Ge -1.242 0.673 1.485", "F -1.061 2.608 1.241", "Si 1.100 0.530 1.935", "H -2.443 0.858 2.417", "O -1.765 0.603 -0.349", "O -1.869 1.874 -1.040", "O -0.224 -0.802 -1.828", "O 0.073 -2.698 -0.144", "O 1.929 0.558 -2.264", "H 1.820 1.063 0.752", "H 1.517 -0.869 2.191", "H 1.404 1.374 3.117", "H 0.645 -0.290 -1.981", "H -1.548 2.504 -0.346", "H -0.033 -1.620 -1.232", "H -0.845 -0.210 -1.260", "H -0.344 -3.533 -0.409", "H -0.545 -2.282 0.507", "H 2.345 0.840 -1.432", "H 2.616 0.054 -2.730"], "saddle 2": ["F 0.576 -3.330 -0.835", "Ge 0.660 -1.492 -0.919", "F 0.168 -1.427 0.852", "Si -1.208 -0.916 -2.312", "H 2.202 -1.508 -1.430", "O 1.901 -0.039 -0.697", "O 1.620 1.465 0.065", "O -0.862 1.944 -0.411", "O 1.497 0.419 2.467", "O -1.975 0.285 1.432", "H -0.857 0.282 -3.104", "H -1.430 -2.081 -3.201", "H -2.394 -0.684 -1.459", "H -1.344 1.428 0.286", "H 1.629 1.153 1.027", "H -1.091 2.873 -0.260", "H 0.637 1.670 -0.152", "H 2.355 0.154 2.834", "H 1.097 -0.405 2.126", "H -1.283 -0.399 1.349", "H -1.897 0.610 2.342"], "the products' complex": ["F 1.678 -0.537 1.677", "Ge 0.117 -1.309 1.288", "F -0.441 -1.438 2.995", "Si 0.191 -3.504 0.349", "H -1.007 0.198 -0.155", "O -0.790 0.741 -1.797", "O -0.985 0.007 0.818", "O -0.226 2.603 1.496", "O 1.159 -1.052 -1.119", "O -0.091 3.276 -1.164", "H 1.612 -3.804 0.078", "H -0.634 -3.472 -0.875", "H -0.373 -4.430 1.357", "H -1.498 0.671 -2.455", "H -0.475 1.658 1.365", "H -0.125 3.133 -0.185", "H 0.646 2.574 1.919", "H 0.565 -0.394 -1.546", "H 2.011 -0.601 -1.017", "H -0.743 3.971 -1.343", "H -0.592 1.708 -1.686"], "intermediate 2": ["F 0.875 -1.584 -0.387", "Ge -0.842 -1.905 -0.862", "F -0.466 -3.539 -1.577", "Si -1.479 -0.622 -2.785", "H -1.584 -2.320 0.407", "O -0.926 1.519 -0.222", "O -1.320 0.243 0.312", "O -0.476 0.349 2.792", "O 1.731 0.991 -0.313", "O 2.034 1.330 2.407", "H -0.363 0.294 -3.106", "H -1.698 -1.584 -3.890", "H -2.722 0.117 -2.475", "H 0.058 1.420 -0.330", "H 1.614 0.028 -0.446", "H -0.971 0.992 3.322", "H -1.024 0.281 1.279", "H 2.310 1.296 -1.029", "H 2.066 1.233 1.427", "H 2.735 0.750 2.742", "H 0.447 0.712 2.733"]}, "run_times": ["search by a learned potential (OrbMol-v2) plus a model of solvation, 2 runs (13 to 21 atoms): 121 to 1,104 s each on 16 vCPUs (AMD EPYC).", "convergence of saddles, with the descents to their ends, by B3LYP-D4 in C-PCM water, in PySCF, 5 runs (21 atoms): 211 to 781 s each on 8 vCPUs (AMD EPYC, Intel Xeon).", "relaxation of the lowest candidates by B3LYP-D4 in C-PCM water, in PySCF, 4 runs (21 atoms): 221 to 348 s each on 8 vCPUs (AMD EPYC, Intel Xeon).", "vibrations by B3LYP-D4 in C-PCM water, in PySCF, 6 runs (21 atoms): 292 to 599 s each on 16 vCPUs (AMD EPYC, Intel Xeon).", "def2-TZVPD single points in PySCF, in four functionals in SMD water, and in ωB97M-V also in C-PCM and a vacuum, 13 runs (3 to 21 atoms): 18 to 636 s each on 4 vCPUs (AMD EPYC, Intel Xeon).", "search by a learned potential (OrbMol-v2) plus a model of solvation, 4 runs (3 to 9 atoms): 10 to 177 s each on 4 vCPUs (AMD EPYC).", "relaxation of the lowest candidates by B3LYP-D4 in C-PCM water, in PySCF, 5 runs (3 to 13 atoms): 17 to 130 s each on 4 vCPUs (AMD EPYC).", "vibrations by B3LYP-D4 in C-PCM water, in PySCF, 5 runs (3 to 13 atoms): 7 to 184 s each on 4 vCPUs (AMD EPYC, Intel Xeon)."]}